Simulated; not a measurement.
{"formula": "Rb2GeAs2Se6", "space_group": "P-3", "property": "spin–orbit splittings at the band edges", "method": {"name": "r²SCAN with spin–orbit coupling", "program": "dft", "known_error": "In our tests on 11 semiconductors with no atom heavier than tellurium, r²SCAN's split-off energies were typically 5% under the measured ones (in Carrier and Wei, arXiv:cond-mat/0403409), while its gaps are usually too narrow, and its spin splittings have had only one test against measurement (Sakano et al., arXiv:1205.3005)."}, "notes": ["The bands, and so the gap, were made self-consistent with spin–orbit coupling, with no atom moved.", "The crystal has an inversion, which with time reversal keeps every level twofold, so no band's spins are split.", "Coordinates of k are in the reciprocal axes of the conventional cell."], "caution": "The crystal's structure or ground state is in some doubt; see the notes after the results.", "structure": {"cell": {"a": 6.94, "c": 7.561}, "sites": [["Rb", "2d", "1/3", "2/3", 0.4013], ["Ge", "1a", 0, 0, 0], ["As", "2d", "1/3", "2/3", 0.9429], ["Se", "6g", 0.1151, 0.326, 0.7841]], "relaxed_in": "r²SCAN+rVV10", "starting_structure": "a calculated one from the Alexandria database"}, "values": {"r²SCAN_gap_without_the_coupling_eV": 0.62, "r²SCAN_gap_with_the_coupling_eV": 0.61, "valence_top_at": "near k = (0.04, 0.23, 0.29)", "conduction_bottom_at": "Γ", "valence_spin_splitting_meV": 0, "valence_spin_splitting_coefficient_α_eV_Å": 0, "conduction_spin_splitting_meV": 0, "conduction_spin_splitting_coefficient_α_eV_Å": 0}, "ground_state": {"method": "r²SCAN+rVV10", "program": "dft", "energy_above_hull_meV_per_atom": 43, "magnetic_order": "none"}, "notes_on_the_results": {"notes": ["Without the coupling, neither edge is a threefold level that lies clear of the other bands, so no split-off energy is given.", "The remaining notes are on the crystal's structure and ground state.", "At its size, the gap in r²SCAN+rVV10 is typically 20 to 40% too narrow, by our tests, and can be under half the real one."]}, "run_times": {"this_property": ["r²SCAN single point, 2 runs (11 atoms): 9 s (36 k-points) and 18 s (135 k-points) on 4 vCPUs (Intel Xeon).", "r²SCAN single point with band energies, 3 runs (11 atoms, 81 k-points): from 10 s (bands at 95 k-points) to 20 s (bands at 63 k-points) on 16 vCPUs (Intel Xeon), summing to 42 s.", "r²SCAN single point with band energies (11 atoms, 81 k-points, bands at 21 k-points): 25 s on 4 vCPUs (Intel Xeon).", "r²SCAN+SOC single point with band energies (11 atoms, 4×4×4 k-mesh, with a search for the band edges over many further k-points): 26 s on 16 vCPUs (Intel Xeon).", "Together these used 22 vCPU-minutes."]}}